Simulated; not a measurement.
{"formula": "MgTa2O6", "space_group": "P321", "property": "Bader charges", "method": {"name": "r²SCAN, with Bader's analysis of the density", "program": "our DFT code", "known_error": "In our tests on over 100 crystals, our DFT code's and VASP's mean charges of an element differed by 0.01 e in the median, and by about 0.3 e at most, in perchlorates, where our DFT code's match a calculation with all the electrons."}, "notes": ["A Bader charge is not an oxidation state: in a salt it's usually smaller, and in an alloy it also counts how the atoms share the space.", "Our own script averages the atoms' charges, and gives any maximum of the density on a bond between two like atoms of a non-metal or metalloid to those atoms.", "The values leave out spin–orbit coupling.", "The remaining notes are on the crystal's structure and ground state.", "In a wide-gap oxide of Ti, V, Nb, Ta, Mo or W, the gap in r²SCAN is typically 0 to 15% below the measured edge of absorption, by our tests."], "values": {"mean_charges_e": {"Mg": 1.76, "Ta": 3.05, "O": -1.31}, "mean_basin_volumes_Å3": {"Mg": 4.5, "Ta": 9.1, "O": 12.7}}, "structure": {"cell": {"a": 8.681, "c": 4.549}, "sites": [["Mg", "1a", 0, 0, 0], ["Mg", "2d", "1/3", "2/3", 0.4937], ["Ta", "3e", 0.636, 0, 0], ["Ta", "3f", 0.301, 0, 0.5], ["O", "6g", 0.1017, 0.5414, 0.7379], ["O", "6g", 0.1095, 0.8793, 0.7647], ["O", "6g", 0.2109, 0.779, 0.2584]], "relaxed_in": "r²SCAN", "starting_structure": "a calculated one from the Alexandria database"}, "ground_state": {"method": "r²SCAN", "program": "our DFT code", "energy_above_hull_meV_per_atom": 20, "magnetic_order": "none"}, "notes_on_the_results": {"notes": ["The remaining notes are on the crystal's structure and ground state.", "The crystal lies 20 meV per atom above another structure of this formula, one built by analogy with a form of CdTa₂O₆, in space group Pbcn.", "Another structure of this formula, a measured one (COD 2002433) in space group P4_2/mnm, lies 14 meV per atom below the crystal."]}, "run_times": {"this_property": ["Our DFT code, r²SCAN single point with Bader charges (27 atoms, 180 k-points): 16 s on 16 vCPUs (AMD EPYC)."]}}